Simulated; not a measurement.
{"formula": "RbAu(SeO4)2", "space_group": "C2/m", "property": "lattice thermal conductivity", "of": {"temperature_K": 300}, "method": {"name": "the phonons' Boltzmann equation with three-phonon, four-phonon and isotope scattering, and wave-like tunnelling between branches, on forces from r²SCAN", "program": "The DFT code, and phono3py 4.13, with our own scripts for the force constants, the four-phonon rates and the isotopes' scattering", "known_error": "In our test of r²SCAN near 300 K on 7 crystals with such strongly damped phonons, it was typically a factor of 1.4 from the measured value, and mostly too low. Our first tests had four-phonon rates from the quartic constants alone. With this record's method, on r²SCAN's or r²SCAN+rVV10's forces from the DFT code, 68 crystals' conductivities near 300 K lay a median of 12% above their measured values, and missed them by a factor of 1.3 on average. Most of those have no molecular ion."}, "notes": ["The conductivity is a mean over directions, for the perfect lattice as it is at 0 K, whether or not that survives to this temperature.", "The force constants were fitted to the forces in 118 randomly displaced supercells, with Born charges found by perturbation theory with r²SCAN.", "The strongest bonds set the cubic forces' share, which says little of a loosely held atom.", "The carriers' medians are weighted by the heat that each mode carries, and that of the free path needn't be the product of the other two. These medians follow whichever modes still carry the heat, so more scattering can raise them.", "The carriers' speed along a direction is only its part that way, and the figures that name no direction are of the mean.", "Branches are counted from the lowest at each wavevector.", "The phonons' mesh has 770 wavevectors, and a listed mode's share of the heat is that of all its equivalent wavevectors together. The modes nearest Γ also stand for the longer waves that the mesh misses, so their shares, and those of the lowest frequencies, depend on the mesh. The four-phonon rates are sampled at random, so the lifetime and share of a mode that is scattered mostly that way can be far off.", "Tunnelling between branches is in the conductivity, and is left out of the shares of the heat and of the medians.", "An element's sites are numbered in the order in which the structure lists them.", "Wavevectors q are in the reciprocal axes of the conventional cell.", "The values leave out spin–orbit coupling.", "The remaining notes are on the crystal's structure and ground state.", "In our tests on compounds of Rh, Ir, Pd, Pt or Au with oxygen or a halogen, the gap in r²SCAN was typically 30 to 50% narrower than HSE06's, which may itself be too wide."], "caution": "Some of these results are doubtful; see the notes after them.", "values": {"conductivity_W_per_m_K": 1.3, "conductivity_by_axis_W_per_m_K": {"a": 0.65, "b": 2.9, "c": 0.42}, "principal_conductivities_W_per_m_K": [0.41, 0.68, 2.9], "isotopically_pure_conductivity_W_per_m_K": 1.3, "conductivity_in_100_nm_grains_W_per_m_K": 1.2, "conductivity_by_axis_within_one_100_nm_grain_W_per_m_K": {"a": 0.62, "b": 2.7, "c": 0.39}, "frequency_below_which_heat_is_carried_in_100_nm_grains_cm-1": {"50%": 64, "90%": 499}, "percent_of_heat_by_the_lowest_three_branches_in_100_nm_grains": 44, "lattice_thermal_diffusivity_mm2_per_s": 0.68, "isochoric_heat_capacity_MJ_per_m3_K": 1.96, "heat_carriers": {"median_free_path_nm": 3.5, "median_speed_km_per_s": 1.8, "median_lifetime_ps": 2.0, "percent_of_heat_capacity_that_carries_half_the_heat": 5.1}, "heat_carriers_along_the_best_direction": {"median_speed_km_per_s": 2.1, "median_lifetime_ps": 1.9, "percent_of_heat_capacity_that_carries_half_the_heat": 3.7}, "heat_carriers_along_the_worst_direction": {"median_speed_km_per_s": 0.95, "median_lifetime_ps": 3.3, "percent_of_heat_capacity_that_carries_half_the_heat": 0.79}, "frequency_below_which_heat_is_carried_cm-1": {"50%": 61, "90%": 487}, "percent_of_heat_by_frequency_cm-1": {"0 to 100": 66, "100 to 200": 16, "200 to 300": 5, "300 to 400": 3, "400 to 500": 2, "500 to 600": 4, "600 to 700": 1, "over 700": 4}, "percent_of_heat_by_branch": {"1": 13, "2": 13, "3": 21, "4": 7, "5": 4, "6": 5, "7 to 36": 38}, "modes_that_carry_the_most_heat": [{"branch": 3, "at": "q = (1/5, 1/11, −1/7)", "equivalent_wavevectors": 4, "frequency_cm-1": 32, "speed_km_per_s": 4.6, "lifetime_ps": 6.2, "percent_of_heat": 2.2}, {"branch": 3, "at": "q = (0, 1/11, 1/7)", "equivalent_wavevectors": 4, "frequency_cm-1": 33, "speed_km_per_s": 4.6, "lifetime_ps": 6.3, "percent_of_heat": 2.2}, {"branch": 3, "at": "q = (0, 1/11, 0)", "equivalent_wavevectors": 2, "frequency_cm-1": 30, "speed_km_per_s": 5.0, "lifetime_ps": 8.9, "percent_of_heat": 1.9}, {"branch": 3, "at": "q = (1/5, 1/11, 0)", "equivalent_wavevectors": 4, "frequency_cm-1": 34, "speed_km_per_s": 4.5, "lifetime_ps": 4.5, "percent_of_heat": 1.5}, {"branch": 3, "at": "q = (1/5, 1/11, −2/7)", "equivalent_wavevectors": 4, "frequency_cm-1": 34, "speed_km_per_s": 4.0, "lifetime_ps": 5.2, "percent_of_heat": 1.1}, {"branch": 1, "at": "q = (0, 1/11, 0)", "equivalent_wavevectors": 2, "frequency_cm-1": 8, "speed_km_per_s": 1.5, "lifetime_ps": 56, "percent_of_heat": 1.1}, {"branch": 3, "at": "q = (0, 0, 1/7)", "equivalent_wavevectors": 2, "frequency_cm-1": 18, "speed_km_per_s": 2.4, "lifetime_ps": 15, "percent_of_heat": 0.9}, {"branch": 2, "at": "q = (0, 1/11, 0)", "equivalent_wavevectors": 2, "frequency_cm-1": 12, "speed_km_per_s": 2.5, "lifetime_ps": 15, "percent_of_heat": 0.8}], "heat_capacity_weighted_anharmonic_linewidth_percent_of_frequency": 4.4, "cubic_forces_at_classical_thermal_displacements_percent_of_harmonic": 16, "four_phonon_percent_of_heat_carrying_phonons_scattering": 17, "tunnelling_percent_of_conductivity": 17}, "structure": {"cell": {"a": 10.772, "b": 5.27, "c": 7.485, "beta": 116.6}, "sites": [["Rb", "2a", 0, 0, 0], ["Au", "2d", 0, 0.5, 0.5], ["Se", "4i", 0.1991, 0, 0.6552], ["O", "4i", 0.1739, 0, 0.4264], ["O", "4i", 0.3557, 0, 0.8302], ["O", "8j", 0.117, 0.2486, 0.7062]], "relaxed_in": "r²SCAN", "starting_structure": "a measured one from the Crystallography Open Database"}, "ground_state": {"method": "r²SCAN", "program": "dft", "energy_above_hull_meV_per_atom": 0, "magnetic_order": "none"}, "notes_on_the_results": {"notes": ["The isotopes' scattering is by Tamura's formula, with each atom's density of modes from our own sum over 27,777 wavevectors, in place of phono3py's widths.", "The four-phonon rates are our own sum of the golden rule. Beside the quartic constants, their amplitude has the cubic ones in second order, which cancel much of the quartic term where stiff bonds swing.", "Resonances, which the three-phonon rates already count, are subtracted from the four-phonon ones, and a rate that then falls below zero is set to zero.", "The direction of the lowest principal value lies 6° from c.", "The conductivity would be 23% higher without four-phonon scattering, and 4% lower in the relaxation-time approximation.", "Our own correction for the longest sound waves, which phono3py's mesh samples poorly, gives 6% of the conductivity.", "The grains' walls are taken to scatter every phonon. The conductivity in grains includes 0.23 W/(m K) of tunnelling, which was calculated again with the walls' scattering added to the modes' widths. The values by axis within one grain include tunnelling.", "Tunnelling isn't calculated again for the mean values without four-phonon scattering and with one isotope of each element, but is held at 0.23 W/(m K).", "By the fitted force constants, the lowest optical mode at Γ is 52 cm⁻¹, with 99% of its kinetic energy on O (90% on O3); and the lowest mode of the waves that double the cell, at q = (0, 0, 1/2), is 26 cm⁻¹, moving the atoms mostly along a, with 44% of its kinetic energy on Au, 31% on Se and 26% on O (13% on O3). Under 40 cm⁻¹ the fit can be off by tens of cm⁻¹, and can hide a weak instability. A mode can be low because its atoms are heavy, so these shares needn't show which atom is held most loosely.", "At 300 K its phonons are strongly damped. Heat then also shifts their frequencies, which is left out, and can change the value by a third or more.", "A separate calculation of its harmonic spectrum, by frozen waves, found no imaginary mode at its own wavevectors."]}, "run_times": {"this_property": ["Drawing of randomly displaced supercells: 2 s on 4 vCPUs (AMD EPYC).", "r²SCAN single point, 98 runs: from 9 s (48 atoms, 2×2×2 k-mesh) to 30 s (60 atoms, 12 k-points) on 16 vCPUs, summing to 26 min.", "r²SCAN single point, 24 runs (36 atoms, 12 k-points): 23 to 40 s each on 4 vCPUs (AMD EPYC), summing to 13 min.", "r²SCAN DFPT permittivity and Born charges with their ground state (12 atoms, 100 k-points, further k-points of its own for the field's response): 41 s on 16 vCPUs (AMD EPYC).", "phono3py and our own script, phonon Boltzmann transport with three-phonon scattering and randomly sampled four-phonon processes, after a fit of force constants to given forces (12 atoms, 770 three-phonon q-points): 12 min on 16 vCPUs (Intel Xeon).", "Together these used 11 vCPU-hours."]}}